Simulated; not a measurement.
{"formula": "Sc2Rh4Pd2B", "space_group": "I4/mmm", "property": "optical response and colour of a metal", "method": {"name": "r²SCAN", "program": "dft", "known_error": "In our tests on 21 metals, its reflectance near 633 nm missed the measured one by 4 percentage points in the median, but by 19 to 28 in copper, TiN and AuAl₂, and in an earlier test by 38 in VN."}, "notes": ["The spectrum is that of independent particles, without local fields or spin–orbit coupling. The free electrons' damping isn't calculated, but taken as 0.1 eV. The transitions between bands are smeared by 0.1 eV, and their lifetimes, which would smooth peaks and dips, are left out.", "A reflectance is a flat surface's at normal incidence, and the colour is that of its mirror reflection in daylight. They and ε are means over polarisations. The film is free-standing and has that mean ε, and the sunlight is AM1.5G. The sphere is far smaller than the wavelength, and a value for a range is a mean over photon energy.", "These are the figures of the magnetic order that is given, and can change much with that order. The plasma energy and colour can be far off if the moments are false.", "The lowest plasmon is taken as the first energy at which ε₁ rises through zero with an ε₂ under 2, or under 5 if that zero is sharp. The strongest peak of energy loss can lie far higher. Over 8 eV ε₁ often grazes zero, so the plasmon can be many eV wide, and another zero could have counted. Its energy hasn't been tested against measurement."], "caution": "The crystal's structure or ground state is in some doubt; see the notes after the results.", "structure": {"cell": {"a": 5.677, "c": 8.003}, "sites": [["Sc", "4d", 0, 0.5, 0.25], ["Rh", "8h", 0.2561, 0.2561, 0], ["Pd", "4e", 0, 0, 0.2606], ["B", "2a", 0, 0, 0]], "relaxed_in": "r²SCAN", "starting_structure": "a calculated one from the Alexandria database"}, "values": {"unscreened_plasma_energy_of_free_electrons_eV": 4.29, "least_unscreened_plasma_energy_over_polarisations_eV": 3.85, "polarisation_of_plasmon_and_onset": "across c", "lowest_plasmon_eV": 9.82, "interband_onset_eV": null, "reflectance_percent": {"450 nm": 57, "550 nm": 57, "633 nm": 54, "650 nm": 53}, "permittivity_at_633_nm": {"ε1": 11, "ε2": 27}, "interband_ε2": {"0.5 eV": 56, "0.75 eV": 40, "1 eV": 24, "1.25 eV": 20, "1.5 eV": 17, "2 eV": 28, "3 eV": 20, "5 eV": 8.6}, "colour_CIELAB": {"L*": 80, "a*": -2, "b*": 0, "C*": 2}, "sunlight_absorbed_by_an_opaque_piece_percent": 43, "daylight_through_a_10_nm_film_percent": 15, "width_of_hyperbolic_range_eV": 0.0, "absorption_of_a_small_sphere_in_water_um2_per_um3": {"400 to 700 nm": 10, "700 to 1350 nm": 5.6}, "mean_interband_ε2_from_800_to_2500_nm": 29}, "ground_state": {"method": "r²SCAN", "program": "dft", "energy_above_hull_meV_per_atom": 23, "magnetic_order": "ferromagnetic", "kind_of_order_is_decided_in_this_method": false}, "notes_on_the_results": {"notes": ["The free electrons' plasma energy is 4.29 eV (4.5 across c and 3.8 along c). The plasmon is given for light polarised across c, where the crystal conducts best. That polarisation's ε₁ first rises through zero at 1.38 eV, but with an ε₂ of 19 that is too damped to count as a plasmon. The lowest zero that is sharp, or has little loss, is the plasmon at 9.82 eV.", "Up to 8 eV, the mean ε₂ of the transitions between bands has a local peak of 29 at 2.1 eV. For light polarised across c, the ε₂ of the transitions between bands is already over 1 at 0.3 eV, the lowest energy that is looked at, so no onset is given. A clear window, in which it stays under 1 just above the plasmon, is looked for only where the plasmon lies under 5 eV.", "At 633 nm, depending on the polarisation, it reflects 52% across c and 58% along c, a contrast of 6 points.", "Between 0.5 and 5 eV, a small sphere of it in water absorbs with its most prominent peak at 1.38 eV, where its cross-section for each volume is 7.0 μm² per μm³ and ε is 0.11 + 19i for the polarisation that absorbs most. By 5 eV that cross-section has risen further, to 60. The sphere's plasmon needs ε₁ near −3.5 and a small ε₂.", "From 2.23 eV to 2.79 eV, ε₁ is negative for one polarisation and positive for another, and that is the widest of several such stretches. But to count as hyperbolic it has to be larger in size than ε₂ in both, and no such range is 0.05 eV wide. Within that stretch it comes nearest at 2.38 eV, where ε is 4.1 + 24i across c and −5.3 + 30i along c.", "The remaining notes are on the crystal's structure and ground state.", "The magnetic order is undecided, since the lowest states are too close to rank with confidence. DFT often gives a metal weak moments that the real one lacks, so this one's may not be real."]}, "run_times": {"this_property": ["r²SCAN single point with independent-particle optics (9 atoms, 9×9×9 k-mesh, 147 bands, k·p interpolation between the k-points, spin-polarised): 3.4 min on 4 vCPUs (AMD EPYC)."]}}